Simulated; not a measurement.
{"material": "amorphous Ge₂₈Ga₁₉Se₅₃", "nominal_atomic_percent": {"Ga": 19.0, "Ge": 28.0, "Se": 53.0}, "how_its_cells_were_made": "A learned potential (a NEP) cooled 6 melts of about 100 atoms (starting temperature 1200 K) at 0.7 K/ps, under 0.3 GPa, and another, PET-MAD, annealed them. VASP, in r²SCAN+rVV10 without spin, then relaxed each glass's atoms and volume at 0 K. The melts were cooled under a load, which was chosen to bring six trial glasses near their measured densities. So fast a quench leaves more disorder than a real glass has, and the composition may really crystallise or unmix.", "cell": "Number 6 of 6. One cell's values scatter about the glass's.", "atoms_in_the_cell": {"Ga": 20, "Ge": 29, "Se": 55}, "structure": {"method": "A learned potential's quench, last relaxed in r²SCAN+rVV10 by our DFT code.", "cubic_cell_side_angstrom": 14.008, "positions_angstrom": {"Ga": [[9.59, 9.66, 7.69], [1.26, 2.9, 8.19], [2.37, 0.99, 1.6], [7.62, 3.61, 6.11], [8.13, 0.92, 2.99], [6.47, 0.17, 6.55], [4.94, 2.97, 8.65], [6.92, 10.72, 6.72], [1.57, 8.8, 12.43], [10.85, 12.43, 12.28], [4.68, 9.95, 11.43], [11.02, 2.61, 3.41], [8.59, 3.31, 10.08], [5.59, 13.05, 2.55], [6.74, 5.93, 12.72], [1.91, 11.8, 3.84], [12.03, 3.93, 10.4], [4.36, 8.36, 4.42], [0.35, 13.58, 6.9], [0.3, 2.73, 4.51]], "Ge": [[0.02, 9.91, 6.11], [9.78, 6.83, 10.82], [12.84, 0.61, 10.49], [8.79, 12.64, 9.77], [5.0, 3.03, 13.37], [7.28, 11.44, 12.86], [13.87, 3.01, 0.84], [12.87, 6.84, 11.99], [3.83, 4.48, 4.22], [6.6, 4.9, 2.69], [0.86, 11.05, 9.75], [1.64, 4.85, 1.27], [2.83, 5.07, 10.6], [10.77, 9.98, 3.84], [4.72, 12.63, 9.48], [1.09, 8.06, 4.72], [3.33, 5.58, 6.64], [13.59, 9.28, 8.48], [0.05, 1.47, 12.83], [8.02, 7.4, 4.81], [8.9, 9.22, 11.46], [8.07, 0.63, 8.37], [3.56, 11.3, 0.36], [13.87, 6.93, 9.52], [6.62, 10.97, 10.3], [12.99, 9.86, 0.73], [12.51, 11.41, 4.91], [9.6, 8.67, 0.95], [10.29, 1.3, 0.35]], "Se": [[10.74, 6.19, 12.94], [7.21, 13.28, 4.43], [7.19, 4.14, 0.29], [11.26, 12.54, 9.88], [7.28, 9.12, 8.52], [0.55, 10.96, 12.09], [4.73, 5.4, 8.71], [0.11, 7.63, 13.99], [3.25, 10.57, 9.44], [8.55, 3.18, 3.87], [0.14, 1.29, 2.57], [6.99, 5.94, 6.35], [5.05, 12.23, 6.9], [2.56, 9.55, 3.21], [12.13, 13.44, 6.12], [10.38, 2.49, 11.4], [6.62, 0.72, 1.18], [8.47, 6.58, 2.67], [6.59, 9.36, 4.61], [7.36, 8.2, 13.19], [12.94, 2.4, 8.68], [11.01, 5.65, 9.09], [12.17, 3.35, 5.28], [3.56, 3.13, 1.5], [2.13, 7.57, 10.43], [7.69, 5.52, 10.49], [4.38, 6.55, 2.87], [9.08, 10.71, 2.45], [4.33, 5.44, 12.69], [11.49, 3.52, 1.17], [3.38, 13.72, 3.44], [0.85, 13.45, 9.3], [9.25, 2.76, 7.71], [1.74, 11.65, 6.28], [10.9, 10.05, 13.01], [4.98, 12.41, 12.49], [8.61, 13.46, 12.19], [2.11, 0.29, 13.39], [5.44, 2.4, 6.28], [1.1, 5.19, 7.5], [10.47, 0.32, 2.79], [11.3, 9.21, 9.23], [10.13, 8.24, 5.64], [3.74, 8.93, 13.45], [13.86, 4.57, 11.84], [5.54, 10.85, 1.76], [12.23, 13.77, 13.77], [1.34, 4.81, 3.79], [12.0, 8.38, 2.53], [9.1, 11.75, 6.7], [6.61, 1.82, 10.07], [13.71, 11.96, 2.91], [3.11, 8.03, 6.47], [1.67, 1.53, 6.18], [2.98, 2.1, 9.66]]}}, "density": {"method": "The volume that VASP's r²SCAN+rVV10 gave after the learned potential's quench.", "known_error": "It was about 4% under the measured density in 32 chalcogenide glasses and films.", "g_per_cm3": 4.74}, "thermal_conductivity": {"method": "Calculated by the harmonic theory of Allen and Feldman, in r²SCAN+rVV10 without spin, by our plane-wave PAW DFT code. That relaxed the cell's atoms again at its volume, to 0.003 eV/Å, and found its force constants by perturbation theory, at 420 eV and Γ. They were interpolated to 4×4×4 wavevectors, with the long-ranged forces of the Born charges. A mode's diffusivity sums its couplings to the others by the heat flux, and we gave that sum's delta function a Gaussian's standard deviation of 0.44 meV, which is four spacings of the lower half of the modes. The modes have Bose–Einstein statistics, and the structure is frozen at every temperature. Anharmonicity, the long free paths of sound waves, any electrons' heat and a film's interfaces are left out.", "known_error": "It usually reads low, and it failed its check on changes. For about 35 chalcogenide glasses and films at room temperature, it gave a median of about 0.75 of the measured value, and 0.6 to 1.15 for eight in ten. Most bulk selenides read about 0.7, as did Ge₂Sb₂Te₅, the best-measured film, while one laboratory's films and two Te-rich glasses mostly read high. It followed the changes among bulk Ge–Ga–Se glasses, but among like tellurides it did worse than assuming none. Other temperatures are unchecked, and many such glasses soften or crystallise below 600 K.", "at_300_k_w_per_m_k": 0.228, "along_x_y_and_z_at_300_k_w_per_m_k": [0.25, 0.224, 0.21], "by_temperature_w_per_m_k": {"100 K": 0.196, "150 K": 0.214, "200 K": 0.222, "250 K": 0.226, "300 K": 0.228, "400 K": 0.231, "500 K": 0.232, "600 K": 0.232}}, "dielectric_response": {"method": "Perturbation theory in r²SCAN+rVV10 by our DFT code, on one shifted k-point, with the ions' part from the harmonic modes at Γ. One soft mode can dominate that part in a cell.", "known_error": "These weren't checked against measurements, and defect levels in a quenched cell's gap can inflate them. In 99 chalcogenide cells the electronic constant was a median 6% above that of a method in VASP, and the static one 9%. In this cell, the program warned that the k-points may be too few for this response.", "electronic_dielectric_constant": 9.33, "static_dielectric_constant": 16.4, "mean_born_charges_e": {"Ga": 2.52, "Ge": 1.91, "Se": -1.92}}, "run_times": ["r²SCAN+rVV10 relaxation, perturbation theory with a field and Allen–Feldman sums in our DFT code (104 atoms): 3,812 s on 16 vCPUs (AMD EPYC)."]}